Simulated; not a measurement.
{"formula": "SbAsTe3", "space_group": "Pnma", "property": "lattice thermal conductivity", "of": {"temperature_K": 300}, "method": {"name": "the phonons' Boltzmann equation with three-phonon, four-phonon and isotope scattering, and wave-like tunnelling between branches, on forces from r²SCAN+rVV10", "program": "The DFT code, phono3py 4.13 and FourPhonon 1.3, with our own scripts for the force constants", "known_error": "In our test of r²SCAN+rVV10 near 300 K on 14 crystals of layers or chains, and none of molecules, it was typically a factor of 1.4 from the measured value, and mostly too high."}, "notes": ["The crystal is taken as perfectly ordered, and any mixing of its elements on one kind of site, as in a solid solution, would usually lower the conductivity, and greatly if their masses differ widely.", "The conductivity is a mean over directions, for the perfect lattice as it is at 0 K, whether or not that survives to this temperature.", "The force constants were fitted to the forces in 70 randomly displaced supercells, with Born charges found by perturbation theory with r²SCAN.", "The strongest bonds set the cubic forces' share, which says little of a loosely held atom.", "The carriers' medians are weighted by the heat that each mode carries, and that of the free path needn't be the product of the other two. These medians follow whichever modes still carry the heat, so more scattering can raise them.", "Branches are counted from the lowest at each wavevector.", "The phonons' mesh has 375 wavevectors, and a listed mode's share of the heat is that of all its equivalent wavevectors together. The modes nearest Γ also stand for the longer waves that the mesh misses, so their shares, and those of the lowest frequencies, depend on the mesh.", "Tunnelling between branches is in the conductivity, and is left out of the shares of the heat and of the medians.", "An element's sites are numbered in the order in which the structure lists them.", "Wavevectors q are in the reciprocal axes of the conventional cell.", "The values leave out spin–orbit coupling.", "The remaining notes are on the crystal's structure and ground state.", "Without spin–orbit coupling, a narrow gap in r²SCAN+rVV10 of a compound of Sb, Te, Hg or Tl can be too wide as well as too narrow.", "With spin–orbit coupling a gap in r²SCAN+rVV10 is usually too narrow, so it needn't be nearer the real one than the gap without."], "caution": "Some of these results are doubtful; see the notes after them.", "values": {"conductivity_W_per_m_K": 0.82, "conductivity_by_axis_W_per_m_K": {"a": null, "b": 1.4, "c": null}, "isotopically_pure_conductivity_W_per_m_K": 0.82, "conductivity_in_100_nm_grains_W_per_m_K": 0.67, "frequency_below_which_heat_is_carried_in_100_nm_grains_cm-1": {"50%": 29, "90%": 127}, "percent_of_heat_by_the_lowest_three_branches_in_100_nm_grains": 39, "lattice_thermal_diffusivity_mm2_per_s": 0.64, "isochoric_heat_capacity_MJ_per_m3_K": 1.28, "heat_carriers": {"median_free_path_nm": 16, "median_speed_km_per_s": 1.2, "median_lifetime_ps": 11, "percent_of_heat_capacity_that_carries_half_the_heat": 1.1}, "frequency_below_which_heat_is_carried_cm-1": {"50%": 25, "90%": 98}, "percent_of_heat_by_frequency_cm-1": {"0 to 20": 39, "20 to 40": 27, "40 to 60": 12, "60 to 80": 6, "80 to 100": 5, "100 to 120": 1, "120 to 140": 4, "over 140": 4}, "percent_of_heat_by_branch": {"1": 19, "2": 16, "3": 12, "4": 10, "5": 8, "6": 4, "7 to 60": 31}, "modes_that_carry_the_most_heat": [{"branch": 4, "at": "q = (0, 1/15, 1/5)", "equivalent_wavevectors": 4, "frequency_cm-1": 20, "speed_km_per_s": 2.9, "lifetime_ps": 31, "percent_of_heat": 4.0}, {"branch": 3, "at": "q = (0, 1/15, 0)", "equivalent_wavevectors": 2, "frequency_cm-1": 18, "speed_km_per_s": 3.2, "lifetime_ps": 38, "percent_of_heat": 3.7}, {"branch": 2, "at": "q = (0, 0, 1/5)", "equivalent_wavevectors": 2, "frequency_cm-1": 6, "speed_km_per_s": 1.4, "lifetime_ps": 210, "percent_of_heat": 2.9}, {"branch": 1, "at": "q = (0, 1/15, 0)", "equivalent_wavevectors": 2, "frequency_cm-1": 9, "speed_km_per_s": 1.6, "lifetime_ps": 78, "percent_of_heat": 2.0}, {"branch": 5, "at": "q = (1/5, 1/15, 1/5)", "equivalent_wavevectors": 8, "frequency_cm-1": 27, "speed_km_per_s": 2.4, "lifetime_ps": 11, "percent_of_heat": 2.0}, {"branch": 1, "at": "q = (1/5, 1/15, 1/5)", "equivalent_wavevectors": 8, "frequency_cm-1": 12, "speed_km_per_s": 1.2, "lifetime_ps": 34, "percent_of_heat": 1.7}, {"branch": 2, "at": "q = (1/5, 0, 1/5)", "equivalent_wavevectors": 4, "frequency_cm-1": 15, "speed_km_per_s": 1.9, "lifetime_ps": 23, "percent_of_heat": 1.5}, {"branch": 1, "at": "q = (0, 1/15, 1/5)", "equivalent_wavevectors": 4, "frequency_cm-1": 11, "speed_km_per_s": 1.5, "lifetime_ps": 42, "percent_of_heat": 1.5}], "heat_capacity_weighted_anharmonic_linewidth_percent_of_frequency": 4.1, "cubic_forces_at_classical_thermal_displacements_percent_of_harmonic": 20, "four_phonon_percent_of_heat_carrying_phonons_scattering": 11, "tunnelling_percent_of_conductivity": 18}, "structure": {"cell": {"a": 10.208, "b": 4.133, "c": 15}, "sites": [["Sb", "4c", 0.0382, 0.25, 0.1331], ["As", "4c", 0.1446, 0.25, 0.5488], ["Te", "4c", 0.0082, 0.25, 0.3818], ["Te", "4c", 0.1729, 0.25, 0.9683], ["Te", "4c", 0.2939, 0.25, 0.7107]], "relaxed_in": "r²SCAN+rVV10", "starting_structure": "a calculated one from the Alexandria database"}, "ground_state": {"method": "r²SCAN+rVV10", "program": "dft", "energy_above_hull_meV_per_atom": 11, "magnetic_order": "none"}, "notes_on_the_results": {"notes": ["The lowest value by direction isn't settled, since much of it is tunnelling between modes, which this method overestimates across weakly bound layers or chains. So only the highest counts as a value. The middle principal value, 0.67, may be too high, since 26% of it is tunnelling between modes, which this method overestimates across weakly bound chains or molecules.", "The conductivity would be 11% higher without four-phonon scattering, and 2% lower in the relaxation-time approximation.", "Our own correction for the longest sound waves, which phono3py's mesh samples poorly, gives 10% of the conductivity.", "The grains' walls are taken to scatter every phonon. The conductivity in grains includes 0.15 W/(m K) of tunnelling, which was calculated again with the walls' scattering added to the modes' widths.", "Tunnelling isn't calculated again for the mean values without four-phonon scattering and with one isotope of each element, but is held at 0.15 W/(m K).", "By the fitted force constants, the lowest optical mode at Γ is 15 cm⁻¹, moving the atoms mostly along a, with 59% of its kinetic energy on Te (23% on Te3 and 19% on Te1), 26% on Sb and 15% on As; and the lowest mode of the waves that double the cell, at q = (0, 0, 1/2), is 10 cm⁻¹, moving the atoms mostly along a, with 61% of its kinetic energy on Te (24% on Te3 and 21% on Te1), 24% on Sb and 15% on As. Under 40 cm⁻¹ the fit can be off by tens of cm⁻¹, and can hide a weak instability. A mode can be low because its atoms are heavy, so these shares needn't show which atom is held most loosely.", "At 300 K its phonons are strongly damped. Heat then also shifts their frequencies, which is left out, and can change the value by a third or more.", "A separate calculation of its harmonic spectrum, by frozen waves, found no imaginary mode at its own wavevectors.", "The remaining notes are on the crystal's structure and ground state.", "The ground state's band edges weren't searched for again with spin–orbit coupling, so its gap with that may be too wide."]}, "run_times": {"this_property": ["Drawing of randomly displaced supercells: 1 s on 4 vCPUs (AMD EPYC).", "r²SCAN+rVV10 single point, 74 runs: from 26 s (60 atoms, 12 k-points) to 5.6 min (100 atoms, 12 k-points) on 16 vCPUs, summing to 2.0 h.", "r²SCAN DFPT permittivity and Born charges with their ground state (20 atoms, 60 k-points, 240-point k-mesh for the density and further k-points of its own for the field's response): 6.3 min on 16 vCPUs (Intel Xeon).", "phono3py and FourPhonon, phonon Boltzmann transport with three-phonon scattering and randomly sampled four-phonon processes, after a fit of force constants to given forces (20 atoms, 375 three-phonon q-points): 3.7 min on 16 vCPUs (Intel Xeon).", "Together these used 35 vCPU-hours."]}}